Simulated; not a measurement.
{"formula": "LiYF4", "space_group": "I4_1/a", "property": "electric field gradients and quadrupole couplings", "method": {"name": "r²SCAN", "program": "dft", "known_error": "In our tests on 74 crystals, 83 quadrupole couplings of various elements lay typically 10% from the measured ones, and within 25% four times in five, though small ones can be far off."}, "notes": ["The gradients are for atoms at rest. Vzz is the tensor's principal value of largest size. A coupling is the size of eQVzz/h, for the isotope's tabulated quadrupole moment Q (Stone, IAEA, INDC(NDS)-0833, 2021).", "The remaining notes are on the crystal's structure and ground state.", "The gap of a halide in r²SCAN is typically 25 to 35% too narrow, by our tests."], "caution": "The crystal's structure or ground state is in some doubt; see the notes after the results.", "structure": {"origin_choice": 2, "cell": {"a": 5.158, "c": 10.73}, "sites": [["Li", "4a", 0, 0.25, 0.125], ["Y", "4b", 0, 0.25, 0.625], ["F", "16f", 0.1638, 0.0305, 0.794]], "relaxed_in": "r²SCAN", "starting_structure": "a measured one from the Crystallography Open Database"}, "values": {"sites": {"Li": {"Vzz_1e21_V_per_m2": 0.111, "asymmetry": 0.0, "Vzz_axis": "along c", "isotope": "7Li", "quadrupole_coupling_size_MHz": 0.108, "highest_NQR_line_MHz": 0.054}, "Y": {"Vzz_1e21_V_per_m2": -3.01, "asymmetry": 0.0}, "F": {"Vzz_1e21_V_per_m2": -3.2, "asymmetry": 0.39}}}, "ground_state": {"method": "r²SCAN", "program": "dft", "energy_above_hull_meV_per_atom": 0, "magnetic_order": "none"}, "notes_on_the_results": {"notes": ["The remaining notes are on the crystal's structure and ground state.", "Learned potentials relaxed some other structures of this formula and put them higher, and DFT didn't calculate them, so one may still be lower."]}, "run_times": {"this_property": ["r²SCAN single point with electric field gradients (12 atoms, 245 k-points): 5 s on 4 vCPUs (AMD EPYC)."]}}